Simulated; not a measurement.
{"formula": "La4Ag2N", "space_group": "C2/m", "property": "magnetic ground state among collinear orders", "method": {"name": "r²SCAN", "program": "dft", "known_error": "On metals with no moment on V to Ni or in an f shell in our tests, it told rightly whether a magnet has a net moment or is an antiferromagnet in 4 of 7, gave moments to 7 of 18 that have no magnetic order, and made weak magnets' moments several times too large. Its competing phases and elements may have used any of our builds. Put on one zero, their energies agreed within 0.13 meV per atom in nine of ten, but about one magnetic run in fifty ended in another state."}, "notes": ["The moments are spins alone, and a site's is that within a sphere whose radius is about 0.4 of its atom's shortest bond.", "A label such as La1 counts that element's sites, in the structure's order."], "caution": "Some of these results are doubtful; see the notes after them.", "structure": {"cell": {"a": 13.617, "b": 3.938, "c": 8.652, "beta": 125.29}, "sites": [["La", "4i", 0.0853, 0, 0.3485], ["La", "4i", 0.3548, 0, 0.9388], ["Ag", "4i", 0.375, 0, 0.33], ["N", "2a", 0, 0, 0]], "relaxed_in": "r²SCAN", "starting_structure": "a calculated one from the Alexandria database"}, "values": {"magnetic_order": "ferromagnetic", "kind_of_order_is_decided_in_this_method": false, "net_moment_μB_per_formula_unit": 0.95, "magnetisation_T": 0.058, "site_moments_μB": {"La1": 0.08, "La2": 0.05}, "spin_polarisation_at_fermi_level_percent": -15, "list_of_orders": [{"order": "parallel spins", "energy_meV_per_magnetic_atom": 0}, {"order": "no moments", "energy_meV_per_magnetic_atom": 13.0}]}, "ground_state": {"method": "r²SCAN", "program": "dft", "energy_above_hull_meV_per_atom": 13}, "notes_on_the_results": {"notes": ["By their coarse meshes of k-points, the list's energies can be several meV off.", "The polarisation is averaged over about 0.1 eV, and is negative since it favours the minority spin.", "The magnetic order is undecided, since a rougher run with opposed spins, which are slight within the atomic spheres, ended near or below parallel spins and wasn't followed up. The values are for the lowest of the other states. The pairs that N bridges at over 140° are La–N–La at 5.06 Å (180°) and 5.24 Å (180°). DFT often gives a metal weak moments that the real one lacks, so this one's may not be real.", "No state is clearly lower than this one, of those found from seven collinear starts. The list's distances and energies, per La, are from rougher runs with fewer k-points, on the structure relaxed from parallel spins. With the two compared states relaxed and with the full k-points, the best other state lies 6.9 meV per La higher. Most of the moment lies outside the spheres of the atoms that count as magnetic, so these energies aren't couplings between those atoms' spins. One rougher run, whose opposed spins are slight within the atomic spheres, ended 1.8 meV per La below parallel spins, and isn't counted among the other states. So parallel spins may lead by less or not at all."]}}